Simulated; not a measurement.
{"formula": "YIrBN", "space_group": "P4/nmm", "property": "orbital make-up of the electronic states", "method": {"name": "r²SCAN, with Löwdin's projections of the states", "program": "our DFT code", "known_error": "In our tests on 61 crystals, our DFT code and VASP agreed within 0.05 eV on a centre and 1 point on a share nine times in ten, but another choice of orbitals often changes a share by 10 to 60% of itself, and typically moves a centre by 0.1 eV, or by 0.3 for an early metal's d and 0.7 for a metal's p."}, "notes": ["Our DFT code projects the states on free atoms' orbitals, made orthogonal by Löwdin's method, and our own script averages over energy, so counts and shares are approximate.", "A shell's centre is the mean energy of the middle 80% of its filled states, over all its element's atoms, and its marks are the means around their 10% and 90% points. Its count includes its share of the bonds, so a formally empty shell has one too.", "What a shell has below the lowest energy that is counted, as in the 2s bands of N, O and F, is left out, so its count can be short.", "Energies are from the Fermi level, and states are counted down to −12 eV. A shell may have gaps between its marks, so its centre is a mean and needn't be a level. Weight in a distant band can pull a mark far out, and the centre too.", "Densities of states are of both spins, and are converged to about 5%, except beside narrow peaks and in dips. Those at the Fermi level are averaged over about 0.1 eV, so beside a steep edge they take in its tail.", "The rest of the states lies in shells that aren't named, such as most elements' outer s, or in no orbital, as between the atoms. Most metals' empty p shells aren't projected on, so their neighbours' counts and shares take in part of that weight.", "The d shell of Y is wide enough to take in part of the neighbours' states, so its weight in the filled states and at the Fermi level can be too high.", "These states are calculated without spin–orbit coupling, which would split Ir 5d."], "values": {"filled_shells": {"Y 4d": {"electrons_per_atom": 1.6, "centre_eV": -3.91, "lower_mark_eV": -7.2, "upper_mark_eV": -1.1}, "Ir 5d": {"electrons_per_atom": 7.9, "centre_eV": -3.64, "lower_mark_eV": -7.0, "upper_mark_eV": -1.2}, "B 2p": {"electrons_per_atom": 2.2, "centre_eV": -5.26, "lower_mark_eV": -8.1, "upper_mark_eV": -1.5}, "N 2p": {"electrons_per_atom": 4.1, "centre_eV": -4.33, "lower_mark_eV": -6.7, "upper_mark_eV": -2.1}}, "states_at_the_fermi_level_per_eV_per_atom": 0.13, "mean_states_per_eV_per_atom_in_ranges_from_the_fermi_level": {"−1.5 to 0 eV": 0.3, "−0.3 to 0 eV": 0.16, "0 to 0.3 eV": 0.13, "0 to 1.5 eV": 0.24}, "shares_at_the_fermi_level_percent": {"Ir 5d": 53, "Y 4d": 28, "B 2p": 9, "N 2p": 5, "the rest": 5}, "states_at_the_fermi_level_per_eV_per_atom_of_its_element": {"Y 4d": 0.14, "Ir 5d": 0.27, "B 2p": 0.048, "N 2p": 0.027}}, "structure": {"origin_choice": 2, "cell": {"a": 3.729, "c": 7.439}, "sites": [["Y", "2c", 0.25, 0.25, 0.3377], ["Ir", "2a", 0.75, 0.25, 0], ["B", "2c", 0.25, 0.25, 0.8444], ["N", "2c", 0.25, 0.25, 0.6433]], "relaxed_in": "r²SCAN", "starting_structure": "a calculated one from the Open Quantum Materials Database"}, "ground_state": {"method": "r²SCAN", "program": "our DFT code", "energy_above_hull_meV_per_atom": 0, "magnetic_order": "none"}, "notes_on_the_results": {"notes": ["Within 1.5 eV of the Fermi level the density of states, per eV and atom and averaged over about 0.1 eV, is highest (0.44) at the lower end of that range. Within 1.5 eV of the Fermi level it is lowest (0.12) at +0.05 eV."]}, "run_times": {"this_property": ["Our DFT code, r²SCAN single point with density of states (8 atoms, 500 k-points, 2,916-point k-mesh for the density of states): 10 s on 16 vCPUs (AMD EPYC)."]}}